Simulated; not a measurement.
{"series": "BH3* → BH2* + H* on Ru(0001)", "what_changes": "the layer that covers the face", "about": "These values are gathered from the members' own records, and the series may have further members that aren't given here. A pair of members is compared in the methods that have both. The methods disagree on it if two put it in opposite orders, each by more than any stated margin, and it's otherwise too close to tell if one is within that margin. Signs are counted likewise. A percentage is null where the mean size is within the margin. Agreement between methods doesn't show that they're right.", "quantities": [{"quantity": "the top above the free molecule, in eV", "methods_and_checks": ["Plane-wave PAW DFT. rev-vdW-DF2 made the structures and vibrations, from starts that learned potentials proposed, and r²SCAN+rVV10, optB88-vdW and RPBE are single points on those structures. optB88-vdW is close kin to rev-vdW-DF2, so their agreement shows little. RPBE has no dispersion, so it binds large fragments too weakly, to the slab and to each other. A star marks what is adsorbed. Energies are electronic, with no zero-point energy unless they say so. PET-MAD ran with D3 dispersion. A covered cell keeps its whole layer, and no barrier to getting through that is counted. Against 15 barriers of small molecules on Ru, Rh, Ir and NiAl, derived from measurements (three are those of functionals that match molecular beams, one of them RPBE), the mean absolute error was 0.41 eV (46% of the mean size) in rev-vdW-DF2, 0.50 (55%) in r²SCAN+rVV10, 0.35 (39%) in optB88-vdW and 0.16 (18%) in RPBE. On average rev-vdW-DF2 put the 7 from the gas 0.56 eV (77%) too low, the 5 splittings on the surface 0.29 eV (31%) too low and the 3 recombinations 0.28 eV (22%) too high. In rev-vdW-DF2, 29 differences between them of over 0.2 eV (0.87 on average) were 58% off, and 86% had the right sign. So rev-vdW-DF2 missed our pass mark (0.2 eV and 25%, with differences under 50% off and 85% right in sign). RPBE met it. Trends between faces are barely tested. No measured case had a halogen, a precursor or a large ligand, or was on Mo or a silicide. That check is of clean faces. Among spectators only two values were checked, water's binding among O on Ru and CO's barrier to burning among O on Rh (with 0.44 of a layer, against the measured 0.5), and the mean absolute error was 0.18 eV (20% of the mean size) in rev-vdW-DF2, 0.33 (37%) in r²SCAN+rVV10, 0.18 (21%) in optB88-vdW and 0.27 (30%) in RPBE. These are too few for a pass."], "members": [{"member": "none", "rev-vdW-DF2": -2.7, "r²SCAN+rVV10": -3.06, "optB88-vdW": -2.44, "RPBE": -2.04}, {"member": "hfac*, 2 in the cell, or 1.3 a nm² (hfac is hexafluoroacetylacetonate, C5HO2F6)", "note": "Its own record lists doubts.", "rev-vdW-DF2": -2.75, "r²SCAN+rVV10": -3.11, "optB88-vdW": -2.5, "RPBE": -2.06}, {"member": "acac*, 4 in the cell, or 2.5 a nm² (acac is acetylacetonate, C5H7O2)", "note": "Its own record lists doubts.", "rev-vdW-DF2": -2.62, "r²SCAN+rVV10": -2.79, "optB88-vdW": -2.47, "RPBE": -1.95}, {"member": "Me-amd*, 5 in the cell, or 3.1 a nm² (Me-amd is N,N'-dimethylacetamidinate, C4H9N2)", "note": "Its own record lists doubts.", "rev-vdW-DF2": -2.46, "r²SCAN+rVV10": -2.72, "optB88-vdW": -2.24, "RPBE": -1.55}, {"member": "Cl*, 6 in the cell, or 5.9 a nm²", "note": "Its own record lists doubts.", "rev-vdW-DF2": -2.0, "r²SCAN+rVV10": -2.17, "optB88-vdW": -1.83, "RPBE": -1.3}, {"member": "Cl*, 7 in the cell, or 6.9 a nm²", "note": "The saddle's mode hardly changes the reacting B–H distance, so it's mainly another motion, such as a turn, a slide or an approach to the slab. Its own record lists doubts.", "rev-vdW-DF2": -1.44, "r²SCAN+rVV10": -1.62, "optB88-vdW": -1.24, "RPBE": -0.66}, {"member": "F*, 12 in the cell, or 11.8 a nm²", "note": "Its own record lists doubts.", "r²SCAN+rVV10": -0.65, "optB88-vdW": -0.05, "RPBE": 0.93}, {"member": "O*, 12 in the cell, or 11.8 a nm²", "note": "Its own record lists doubts.", "rev-vdW-DF2": -1.31, "r²SCAN+rVV10": -1.62, "optB88-vdW": -1.07, "RPBE": -0.61}, {"member": "B*, 24 in the cell, or 23.6 a nm²", "note": "Its own record lists doubts. ", "r²SCAN+rVV10": -1.6, "optB88-vdW": -1.54, "RPBE": -1.26}]}]}